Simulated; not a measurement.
{"formula": "Ag2MgSiS4", "space_group": "I-4", "property": "point defect", "of": {"defect": "Ag on Mg's site"}, "method": {"name": "r²SCAN supercell at one k-point, searched from several starting structures in PBEsol, corrected for its size, and set against HSE06's band edges", "program": "VASP 6.6.1, with our DFT code for the band edges and the permittivity, and pydefect 0.10.1 for the correction"}, "notes": ["Charges from +3 to −3 were calculated, in a supercell of 48 atoms whose images lie 10.5 Å apart. There, at one mean-value k-point, away from Γ, VASP relaxed 22 defect structures with PBEsol, and then, with r²SCAN, the best at each charge that the defect held. A relaxation stops, often at its first step in the second functional, once it is predicted to gain under 4 meV more in the first or 8 meV in the second, and that gain is counted. One that runs out of steps may have up to 50 meV left. The size correction (after Kumagai and Oba) uses a static permittivity of 7.3 to 7.9 by axis.", "Where Ag has a partly filled d or f shell, its levels are less sure, since r²SCAN misplaces such a shell.", "The remaining notes are on the crystal's structure and ground state.", "r²SCAN puts Cu's and Ag's filled d levels too high, so such a compound's gap is typically 0.6 to 1.1 eV too narrow, and can close."], "caution": "Some of these results are doubtful; see the notes after them.", "structure": {"cell": {"a": 5.714, "c": 10.617}, "sites": [["Ag", "2a", 0, 0, 0], ["Ag", "2c", 0, 0.5, 0.25], ["Mg", "2b", 0, 0, 0.5], ["Si", "2d", 0, 0.5, 0.75], ["S", "8g", 0.2088, 0.276, 0.6348]], "relaxed_in": "r²SCAN", "starting_structure": "a calculated one from the Alexandria database"}, "values": {"host_band_gap_eV": 2.93, "stable_charges": [0, -1], "further_charges_may_be_stable": true, "transition_levels": [{"charges": "0/-1", "above_valence_band_eV": null, "below_conduction_band_eV": null}], "formation_energy_with_fermi_level_at_valence_band_top_eV": {"0": null, "-1": 1.27}, "formation_energy_with_fermi_level_in_mid_gap_eV": -0.19, "growth_for_these_energies": {"favours_the_defect": "most", "chemical_potentials_from_elements_at_0_K_eV": {"Ag": -0.26, "Mg": -3.49}, "in_equilibrium_with": ["the phases into which the crystal would decompose, in its place", "elemental S", "solid Ag₁₀Si₃S₁₁ from the Materials Project", "solid Ag₈SiS₆ from the Materials Project", "solid Mg₂SiS₄ from the Materials Project"]}, "opposite_growth": {"chemical_potentials_from_elements_at_0_K_eV": {"Ag": 0.0, "Mg": -2.96}, "in_equilibrium_with": ["the phases into which the crystal would decompose, in its place", "elemental Ag", "solid Ag₁₀Si₃S₁₁ from the Materials Project", "solid Ag₈SiS₆ from the Materials Project", "solid Mg₂SiS₄ from the Materials Project"], "adds_to_formation_energy_eV": 0.26}, "unpaired_electrons": {"0": 1, "-1": 0}}, "ground_state": {"method": "r²SCAN", "program": "our DFT code", "energy_above_hull_meV_per_atom": 6, "magnetic_order": "none"}, "notes_on_the_results": {"notes": ["Aligned by the mean electrostatic potential, HSE06's valence-band top lies 0.53 eV below r²SCAN's, and its conduction-band bottom 0.16 eV above r²SCAN's, whose gap is 2.24 eV with the supercell's settings. Unless it is said below, a deep level stays put while those edges move, so its depth changes by that edge's shift.", "At a charge of 0 the hole has a wide orbital made of the band's own states, so that hole's energy is counted from the valence-band top, and moves with it from r²SCAN to HSE06. It isn't clear whether one of its orbitals shifts with a band edge from r²SCAN to HSE06, which leaves its acceptor level (between 0.42 and 0.95 eV above the valence-band top) unsettled.", "At a charge of −1, it has 4 S at 2.53 Å, where Mg had 4 S at 2.44 Å. At a charge of 0, with one unpaired electron and 43% of the atoms' spin on two Ag and four S, it has 4 S at 2.50 to 2.54 Å, where Mg had 4 S at 2.44 Å.", "These energies put the crystal 6 meV per atom above its competing phases of other formulas, which is within the functional's error, so it is taken as level with them, which narrows the chemical potentials' range or fixes them.", "At a charge of 0 the defect can capture an electron from the conduction-band bottom, which frees 2.51 eV. Its luminescence isn't settled, since its level (0/−1) turns on whether one of its orbitals moves with a band edge, which is in doubt, so these numbers are only for information. The atoms then move, by 1.4 amu^½ Å in mass-weighted distance, and give 0.14 eV to phonons, so the emission peaks at 2.37 eV. Of that relaxation, 0.10 eV is the correction for the cell's size, mostly for the ions' polarisation beyond it. The motion and its forces are only those within the cell. They relax too little within the cell for the phonons' energy to be told from noise, but by a classical estimate the band is 0.20 eV wide at half its height at 300 K. As it came, that energy is 42 meV, for a Huang–Rhys factor of 3.3, which is only for information. The two states' parabolas cross 10.3 eV up, which is the classical barrier to capture without light. Any error in HSE06's gap passes into these energies.", "These further numbers aren't settled. At a charge of 0 the search for a trapped hole found one that is bound by 0.56 eV, but only 19% of it lies on its leading atom. The distortion that traps the hole costs 0.44 eV, so that its light would peak at 1.93 eV.", "These numbers aren't settled, and are only for information. With the Fermi level at the valence-band top, the formation energy came out at 0.85 eV at a charge of 0. Counted from the valence-band top, the runs put the level (0/−1) at 0.42 eV.", "With the Fermi level at the valence-band top, the formation energy is 2.12 eV at a charge of +3, 1.34 eV at +2 and 0.87 eV at +1. By these runs those charges are never stable, and in a larger cell the defect may not keep them.", "With the Fermi level less than 1.66 eV below the conduction-band bottom its energy is below zero, so it would form until it had pushed the Fermi level back.", "Only the nearest neighbours are listed, so longer bonds may be left out. HSE06 often makes so wide a gap too narrow, by a few tenths of an eV or, in the widest, by over 2 eV, so levels may lie further from one edge or both than is given, and one just inside the true gap may be missed. The edges' error also passes into the formation energies of charged states, and of those with a shallow or localised carrier."], "on_the_method": {"known_error": "This sort of defect wasn't checked systematically, but donors' levels deeper than 0.1 eV were 0.4 eV from measured ones on average, and anion vacancies' 0.6 eV; formation energies were 0.5 eV off for Schottky and Frenkel pairs, nearly all in halides, and a like calculation of neutral oxygen vacancies was 0.8 eV off."}}, "run_times": {"this_property": ["Our DFT code, r²SCAN single point (8 atoms, 4×4×4 k-mesh): 7 s on 4 vCPUs (Intel Xeon).", "Our DFT code, HSE06 single point with band energies (8 atoms, 4×4×4 k-mesh, bands at 1 k-point): 26 s on 16 vCPUs (Intel Xeon).", "Our DFT code, r²SCAN single point with band energies (8 atoms, 5×5×5 k-mesh, bands at 4 k-points): 6 s on 4 vCPUs (Intel Xeon).", "Our DFT code, r²SCAN DFPT Γ-point phonons, permittivity and Born charges with their ground state (8 atoms, 5×5×5 k-mesh, further k-points of its own for the field's response): 38 s on 16 vCPUs (Intel Xeon).", "pydefect, finite-size charge corrections, 33 runs: 2 to 3 s each on 4 vCPUs (AMD EPYC), summing to 92 s.", "Its runs, timed or not, include those on the perfect crystal, and any on an element, but not those behind its hull of competing phases."]}}